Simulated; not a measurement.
{"material": "amorphous SiO₂/largely crystalline HfO₂ with an oxide layer of 50% Ge and 50% Lu, at 10.9×10¹⁴ cations/cm²", "family": "thinner and thicker dipole layers between amorphous silica and largely crystalline hafnia", "design": {"dopant": "Ge", "codopant": "Lu", "share": 50, "cations": 12}, "added_cations_1e14_per_cm2": {"Ge": 5.44, "Lu": 5.44}, "method": "Learned potentials made this structure. NEP89 quenched the two films, and PET-MAD relaxed them, and then, with every mass set to 25 u, melted the middle of the stack at 5000 K, held it at 3200 K for 4.5 ps, cooled it to 1400 K in 9 ps and then to 100 K, and relaxed it. r²SCAN at 500 eV (PAW, Γ point, dipole correction) then relaxed it for up to 12 steps, towards 0.12 eV/Å. Atoms tagged 0 stayed where the potentials put them, and those tagged 2 moved as one body. The undoped stacks' and crystalline oxides' values were calculated beforehand in the DFT code, with the same PAW files. A threshold shift is the vacuum step of a blank, which is the same stack with a layer of HfO₂, less this stack's. The blank's layer has as many cations as this one. What HSE06 adds to the blank is taken from a blank with eight. No cell was tested for whether bonds still join the silica to the hafnia.", "check_against_measurements": "At this dose the method failed its check. With La, Al and Y, mean shifts from the blank were 0.37 V off, where predicting no shift gives 0.29, though the three came out in the measured order. From the stack with no layer, which wasn't the check's zero, they were 0.20 V off. The measured values were interpolated or scaled from other doses, and the other elements and quantities are unchecked at this one. No measured shift was compared for Ge. No measured shift was compared for Lu.", "limits": "There is no silicon channel, gate metal or fixed charge, and the layer was put at the interface by hand. The potentials have no explicit long-range electrostatics. PET-MAD's energies favour large dipoles more than r²SCAN's do, so it probably exaggerates differences between layers. The slab's free faces can set its gap. The melt's height is fixed by an assumed volume for each oxide, which the added thickness mostly repeats.", "note": "This is one small glass. Its step scatters from glass to glass by 0.6 to 1.2 V, depending on the layer, so only the mean of many is a prediction. A state's shares are as the DFT code divides it among the atoms, and another division would give other shares.", "zero_of_the_shifts": "The blank only adds HfO₂ to HfO₂, which should shift nothing, yet its vacuum step lies 0.41 ± 0.05 V from that of the stack with no layer, for an unknown cause. So the zero of these shifts is unsure by about that much, and those from the blank were mostly more negative than the measured ones. This layer's mean shift is negative from the blank and positive from the stack with no layer, so the calculation doesn't show which way it moves a threshold.", "threshold_shift_of_all_cells_V": {"mean": -0.181, "standard_error": 0.082, "cells": 127, "mean_from_the_stack_with_no_layer": 0.219}, "r2SCAN": {"vacuum_step_hafnia_less_silica_eV": -2.255, "slab_gap_eV": 2.267, "highest_filled_state_shares": {"Si": 0.05, "O": 0.95, "Hf": 0.0, "Ge": 0.0, "Lu": 0.0}, "lowest_empty_state_shares": {"Si": 0.0, "O": 0.4, "Hf": 0.6, "Ge": 0.0, "Lu": 0.0}, "threshold_shift_V": 0.568, "largest_force_left_eV_per_angstrom": 0.066, "dopants": {"Ge": {"effective_coordination_number": 4.06, "oxygen_bond_angstrom": 1.76, "share_of_its_oxygens_on_Si": 0.1, "share_of_its_oxygens_on_Hf": 0.52}, "Lu": {"effective_coordination_number": 5.54, "oxygen_bond_angstrom": 2.214, "share_of_its_oxygens_on_Si": 0.32, "share_of_its_oxygens_on_Hf": 0.41}}, "Si_O_Si_bridges": 44, "oxygens_on_one_Si": 8, "O_O_bonds": 0}, "structure_from_the_learned_potentials": {"cell_angstrom": [10.5, 10.5, 30.0], "elements": "Si O Si O O O O O O Si O O O O Si Si O Si O Si O O O O Si O Si Si O O Si O O Si Si Si O O O Si O Si O O O Si Si Si Si O O O O O O O O O O O Si Si O O Si O O Si O O O O Hf O O O O O O O O O O O Hf Hf Hf O Hf O O O O O Hf Hf O O Hf O Hf O O O Hf O O O O Hf Hf O O Hf O O O O Hf Hf O O Hf Hf O O Hf O O Hf O O O Hf Hf O O O Hf O Hf O Hf O O O Ge O O O Lu O Lu O O Lu Ge Ge O O O O O O O O O Ge Lu Ge O O Lu O Ge Lu O", "tags": "111010101100101011100001100001100000100110101101111001101110001000011100111121222112111212221112212122221211222122212111211211122111122112212222111111111111111111111111111111111", "positions_angstrom": [[4.997, 9.606, 11.454], [10.345, 0.7, 10.1], [2.244, 8.777, 11.337], [9.895, 1.526, 6.098], [5.543, 2.824, 12.76], [2.95, 8.216, 5.376], [3.644, 8.984, 12.112], [3.954, 6.67, 8.801], [9.472, 9.367, 11.898], [10.432, 0.211, 11.653], [7.539, 0.433, 5.329], [5.524, 9.154, 5.301], [1.437, 7.401, 11.711], [8.316, 4.594, 7.741], [8.828, 8.591, 10.613], [4.426, 3.384, 8.624], [3.079, 2.521, 12.405], [7.311, 4.178, 8.996], [1.465, 2.526, 10.515], [0.412, 2.685, 6.641], [1.203, 8.597, 7.287], [1.874, 0.763, 8.265], [1.94, 2.366, 6.224], [7.642, 2.97, 9.95], [8.464, 5.671, 11.282], [10.326, 4.081, 6.076], [7.068, 9.426, 5.771], [8.041, 10.284, 8.371], [0.317, 2.795, 8.27], [5.182, 8.846, 10.027], [1.79, 3.356, 11.878], [9.375, 7.399, 7.321], [2.1, 6.208, 6.87], [9.219, 7.242, 5.704], [4.06, 9.236, 6.03], [2.875, 1.327, 7.075], [9.785, 5.519, 19.258], [3.12, 4.274, 8.295], [8.546, 5.795, 5.379], [5.692, 3.134, 14.351], [6.183, 9.151, 12.484], [1.636, 7.568, 6.097], [7.51, 5.507, 10.011], [5.764, 4.244, 8.27], [8.228, 4.945, 12.716], [4.499, 2.262, 11.645], [8.265, 1.59, 6.206], [4.029, 8.283, 9.027], [1.119, 6.006, 10.881], [4.464, 3.008, 10.217], [7.838, 9.652, 9.877], [0.289, 7.352, 5.171], [3.415, 0.221, 6.032], [10.081, 5.566, 11.055], [2.625, 8.751, 9.753], [9.588, 9.929, 8.035], [4.678, 2.395, 15.348], [4.864, 0.702, 11.347], [8.269, 7.339, 11.524], [7.849, 1.303, 7.785], [10.303, 8.498, 8.085], [2.657, 5.803, 8.345], [1.416, 6.141, 9.31], [7.112, 9.356, 7.403], [8.732, 4.411, 6.198], [4.313, 8.902, 7.582], [8.168, 8.371, 5.17], [0.885, 1.668, 9.278], [1.407, 10.068, 11.81], [10.07, 8.118, 9.674], [4.19, 2.051, 7.721], [7.878, 3.098, 5.705], [4.283, 10.269, 19.103], [8.004, 8.27, 20.471], [0.939, 5.861, 21.065], [5.55, 4.769, 14.746], [0.775, 4.2, 24.829], [9.717, 3.32, 15.388], [4.277, 4.201, 24.83], [0.776, 9.45, 24.83], [9.528, 1.791, 22.82], [4.218, 0.745, 21.09], [4.275, 3.355, 21.068], [7.776, 9.449, 24.829], [7.42, 9.846, 19.369], [4.311, 4.742, 19.549], [6.196, 7.2, 20.764], [4.278, 9.449, 24.83], [2.406, 7.375, 20.706], [6.027, 9.766, 23.01], [6.025, 1.793, 22.82], [9.528, 9.766, 23.009], [5.394, 9.03, 17.81], [3.782, 6.709, 16.063], [10.39, 2.062, 17.047], [2.526, 8.299, 24.4], [4.273, 7.009, 24.767], [2.235, 3.993, 19.556], [9.528, 3.05, 24.402], [7.141, 7.361, 14.421], [4.277, 5.634, 23.3], [7.779, 4.2, 24.83], [7.779, 7.008, 24.77], [4.278, 1.759, 24.777], [9.673, 7.145, 20.653], [2.526, 4.518, 23.011], [4.221, 6.219, 21.152], [3.767, 4.375, 17.486], [9.528, 4.514, 23.007], [6.027, 3.049, 24.403], [9.528, 8.298, 24.401], [9.315, 0.203, 19.463], [0.777, 7.008, 24.774], [4.278, 0.387, 23.304], [2.521, 7.045, 22.816], [7.842, 5.876, 21.13], [0.778, 1.759, 24.776], [0.86, 0.427, 17.694], [3.448, 2.371, 16.921], [0.688, 9.838, 19.342], [2.529, 1.797, 22.822], [5.563, 8.994, 20.244], [9.438, 1.818, 20.701], [2.527, 3.051, 24.404], [0.948, 0.703, 20.951], [0.71, 8.418, 21.134], [2.551, 2.222, 20.76], [6.028, 4.517, 23.012], [6.028, 7.042, 22.818], [6.017, 2.12, 20.669], [10.388, 8.028, 18.835], [0.523, 3.182, 21.178], [6.083, 0.854, 19.075], [7.778, 0.384, 23.302], [0.776, 5.636, 23.3], [2.973, 6.46, 18.91], [2.674, 9.106, 19.593], [7.777, 1.758, 24.772], [0.778, 0.386, 23.303], [8.697, 1.121, 16.787], [7.779, 5.633, 23.3], [9.53, 7.042, 22.818], [6.027, 8.299, 24.4], [2.528, 9.77, 23.013], [9.89, 1.164, 12.761], [2.144, 4.886, 11.433], [8.26, 10.04, 16.276], [8.126, 8.948, 17.651], [1.674, 2.798, 16.276], [9.382, 9.2, 15.255], [7.748, 5.2, 15.056], [4.565, 8.957, 14.862], [0.802, 4.624, 14.922], [7.896, 3.077, 20.559], [7.629, 0.621, 21.198], [7.629, 4.692, 19.088], [5.18, 9.783, 16.259], [0.532, 4.368, 19.867], [8.098, 5.533, 17.115], [5.923, 6.028, 19.207], [3.954, 0.358, 16.944], [1.122, 5.787, 16.842], [7.273, 3.042, 14.627], [4.637, 6.794, 13.272], [9.748, 6.299, 14.865], [0.604, 3.564, 12.968], [6.687, 10.326, 15.533], [5.666, 8.107, 13.799], [9.058, 7.932, 13.684], [4.091, 5.78, 14.569], [5.821, 3.476, 19.091], [2.767, 4.786, 14.314], [9.033, 2.906, 13.338], [3.205, 1.631, 18.908], [2.808, 5.886, 17.256], [9.698, 6.911, 17.126], [10.122, 2.98, 18.828]]}, "structure_after_r2SCAN": {"cell_angstrom": [10.5, 10.5, 30.0], "elements": "Si O Si O O O O O O Si O O O O Si Si O Si O Si O O O O Si O Si Si O O Si O O Si Si Si O O O Si O Si O O O Si Si Si Si O O O O O O O O O O O Si Si O O Si O O Si O O O O Hf O O O O O O O O O O O Hf Hf Hf O Hf O O O O O Hf Hf O O Hf O Hf O O O Hf O O O O Hf Hf O O Hf O O O O Hf Hf O O Hf Hf O O Hf O O Hf O O O Hf Hf O O O Hf O Hf O Hf O O O Ge O O O Lu O Lu O O Lu Ge Ge O O O O O O O O O Ge Lu Ge O O Lu O Ge Lu O", "tags": "111010101100101011100001100001100000100110101101111001101110001000011100111121222112111212221112212122221211222122212111211211122111122112212222111111111111111111111111111111111", "positions_angstrom": [[5.036, 9.598, 11.443], [10.387, 0.747, 10.131], [2.299, 8.763, 11.352], [9.895, 1.526, 6.098], [5.694, 2.839, 12.665], [2.95, 8.216, 5.376], [3.701, 8.94, 12.128], [3.954, 6.67, 8.801], [9.501, 9.415, 11.848], [10.507, 0.217, 11.662], [7.539, 0.433, 5.329], [5.524, 9.154, 5.301], [1.415, 7.409, 11.72], [8.316, 4.594, 7.741], [8.826, 8.636, 10.584], [4.426, 3.384, 8.624], [3.186, 2.575, 12.393], [7.315, 4.226, 9.009], [1.598, 2.521, 10.46], [0.412, 2.685, 6.641], [1.203, 8.597, 7.287], [1.874, 0.763, 8.265], [1.94, 2.366, 6.224], [7.74, 3.112, 10.038], [8.448, 5.698, 11.201], [10.326, 4.081, 6.076], [7.068, 9.426, 5.771], [8.041, 10.284, 8.371], [0.317, 2.795, 8.27], [5.203, 8.835, 10.016], [1.919, 3.38, 11.792], [9.375, 7.399, 7.321], [2.1, 6.208, 6.87], [9.219, 7.242, 5.704], [4.06, 9.236, 6.03], [2.875, 1.327, 7.075], [10.194, 5.793, 19.099], [3.12, 4.274, 8.295], [8.546, 5.795, 5.379], [5.925, 3.169, 14.238], [6.313, 9.259, 12.391], [1.636, 7.568, 6.097], [7.475, 5.624, 9.936], [5.764, 4.244, 8.27], [8.276, 5.002, 12.656], [4.588, 2.266, 11.62], [8.265, 1.59, 6.206], [4.046, 8.278, 9.024], [1.121, 6.023, 10.84], [4.51, 3.011, 10.202], [7.827, 9.695, 9.88], [0.289, 7.352, 5.171], [3.415, 0.221, 6.032], [10.085, 5.586, 11.014], [2.646, 8.742, 9.767], [9.588, 9.929, 8.035], [4.886, 2.446, 15.219], [4.85, 0.692, 11.331], [8.295, 7.37, 11.473], [7.849, 1.303, 7.785], [10.303, 8.498, 8.085], [2.657, 5.803, 8.345], [1.4, 6.183, 9.274], [7.112, 9.356, 7.403], [8.732, 4.411, 6.198], [4.313, 8.902, 7.582], [8.168, 8.371, 5.17], [0.918, 1.682, 9.266], [1.465, 10.051, 11.833], [10.077, 8.138, 9.672], [4.19, 2.051, 7.721], [7.878, 3.098, 5.705], [4.744, 10.544, 18.967], [8.424, 8.55, 20.194], [1.367, 6.146, 20.852], [5.86, 4.795, 14.644], [1.201, 4.51, 24.598], [9.851, 3.584, 15.295], [4.702, 4.51, 24.598], [1.202, 9.759, 24.599], [9.954, 2.101, 22.589], [4.641, 1.039, 20.897], [4.691, 3.647, 20.829], [8.202, 9.758, 24.598], [7.831, 10.094, 19.077], [4.733, 4.993, 19.29], [6.601, 7.484, 20.536], [4.703, 9.758, 24.599], [2.826, 7.637, 20.447], [6.453, 10.076, 22.779], [6.45, 2.103, 22.589], [9.953, 10.075, 22.778], [6.093, 9.399, 17.722], [4.18, 6.77, 15.891], [10.695, 2.311, 16.846], [2.951, 8.608, 24.17], [4.699, 7.318, 24.536], [2.614, 4.246, 19.352], [9.953, 3.359, 24.171], [7.52, 7.451, 14.341], [4.703, 5.944, 23.068], [8.204, 4.509, 24.599], [8.205, 7.317, 24.539], [4.704, 2.069, 24.546], [10.111, 7.46, 20.406], [2.952, 4.828, 22.78], [4.632, 6.495, 20.918], [4.043, 4.444, 17.282], [9.953, 4.823, 22.776], [6.453, 3.358, 24.172], [9.953, 8.608, 24.17], [9.739, 0.507, 19.127], [1.202, 7.317, 24.543], [4.704, 0.696, 23.073], [2.946, 7.354, 22.585], [8.242, 6.187, 20.914], [1.203, 2.068, 24.545], [1.45, 0.84, 17.526], [3.622, 2.426, 16.744], [1.132, 10.129, 19.091], [2.954, 2.106, 22.591], [5.98, 9.297, 20.113], [9.844, 2.083, 20.46], [2.952, 3.36, 24.174], [1.353, 0.978, 20.71], [1.137, 8.711, 20.902], [2.956, 2.517, 20.551], [6.454, 4.826, 22.781], [6.453, 7.352, 22.587], [6.465, 2.434, 20.454], [10.903, 8.285, 18.584], [0.919, 3.455, 20.982], [6.53, 1.166, 18.896], [8.204, 0.694, 23.072], [1.202, 5.945, 23.069], [3.366, 6.671, 18.659], [3.118, 9.371, 19.357], [8.202, 2.067, 24.541], [1.204, 0.696, 23.072], [9.281, 1.11, 16.31], [8.205, 5.943, 23.07], [9.956, 7.351, 22.587], [6.452, 8.609, 24.169], [2.954, 10.08, 22.782], [10.03, 1.142, 12.83], [2.195, 4.92, 11.331], [8.752, 10.029, 15.963], [8.65, 9.092, 17.441], [1.901, 3.019, 16.002], [9.877, 8.978, 15.141], [8.116, 5.163, 15.027], [4.973, 9.007, 14.864], [1.098, 4.708, 14.73], [8.32, 3.375, 20.392], [8.093, 0.895, 20.966], [8.053, 5.017, 18.922], [5.679, 9.964, 16.118], [0.925, 4.646, 19.68], [8.491, 5.832, 16.976], [6.309, 6.324, 18.975], [4.39, 0.458, 16.826], [1.461, 5.968, 16.612], [7.491, 2.986, 14.528], [5.055, 6.866, 13.141], [10.075, 6.276, 14.675], [0.725, 3.57, 12.87], [7.175, 10.341, 15.241], [6.043, 8.178, 13.739], [9.415, 7.807, 13.46], [4.441, 5.846, 14.396], [6.274, 3.774, 18.873], [3.056, 4.956, 14.068], [9.137, 2.945, 13.133], [3.662, 1.888, 18.743], [3.132, 5.997, 17.042], [10.072, 7.235, 16.815], [10.458, 3.25, 18.632]]}, "run_times": ["melt and quench of 2 cells with the learned potential PET-MAD, 64 runs (177 atoms): 4,263 to 6,006 s each on 4 vCPUs (AMD EPYC).", "r²SCAN relaxation, 127 runs (177 atoms): 154 to 1,325 s each on 16 vCPUs (AMD EPYC, Intel Xeon).", "HSE06 single point, 4 runs (177 atoms): 616 to 988 s each on 16 vCPUs (AMD EPYC, Intel Xeon).", "r²SCAN relaxation (177 atoms): 655 s on 16 vCPUs (Intel Xeon)."]}